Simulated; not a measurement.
{"formula": "P2O5", "space_group": "Pnma", "property": "orbital make-up of the electronic states", "method": {"name": "r²SCAN+rVV10, with Löwdin's projections of the states", "program": "our DFT code", "known_error": "In our tests on 61 crystals, our DFT code and VASP agreed within 0.05 eV on a centre and 1 point on a share nine times in ten, but another choice of orbitals often changes a share by 10 to 60% of itself, and typically moves a centre by 0.1 eV, or by 0.3 for an early metal's d and 0.7 for a metal's p."}, "notes": ["Our DFT code projects the states on free atoms' orbitals, made orthogonal by Löwdin's method, and our own script averages over energy, so counts and shares are approximate.", "A shell's centre is the mean energy of the middle 80% of its filled states, over all its element's atoms, and its marks are the means around their 10% and 90% points. Its count includes its share of the bonds, so a formally empty shell has one too.", "Energies are from the valence-band top, and states are counted down to −12 eV. A shell may have gaps between its marks, so its centre is a mean and needn't be a level. Weight in a distant band can pull a mark far out, and the centre too.", "The shares of the highest filled and the lowest empty state are means over any states that are degenerate with them. Those within 0.3 eV can differ, since a flatter band nearby can outweigh that state.", "The remaining notes are on the crystal's structure and ground state.", "The gap in r²SCAN+rVV10 is typically 20 to 30% too narrow, by our tests."], "caution": "Some of these results are doubtful; see the notes after them.", "structure": {"cell": {"a": 9.1, "b": 4.899, "c": 7.108}, "sites": [["P", "4c", 0.0943, 0.25, 0.1581], ["P", "4c", 0.2619, 0.25, 0.7972], ["O", "4c", 0.1425, 0.25, 0.6635], ["O", "4c", 0.2257, 0.25, 0.0146], ["O", "4c", 0.4443, 0.25, 0.4133], ["O", "8d", 0.1299, 0.0017, 0.2905]], "relaxed_in": "r²SCAN+rVV10", "starting_structure": "a measured one from the Crystallography Open Database"}, "values": {"filled_shells": {"P 3p": {"electrons_per_atom": 1.1, "centre_eV": -6.17, "lower_mark_eV": -10.3, "upper_mark_eV": -1.1}, "O 2p": {"electrons_per_atom": 4.9, "centre_eV": -3.14, "lower_mark_eV": -8.1, "upper_mark_eV": -0.4}}, "shares_within_0.3_eV_of_the_valence_band_top_percent": {"O 2p": 95, "P 3p": 3, "the rest": 2}, "shares_within_0.3_eV_of_the_conduction_band_bottom_percent": {"O 2p": 11, "P 3p": 5, "the rest": 84}, "shares_of_the_highest_filled_state_percent": {"O 2p": 96, "P 3p": 2, "the rest": 2}, "shares_of_the_lowest_empty_state_percent": {"O 2p": 10, "P 3p": 3, "the rest": 87}}, "ground_state": {"method": "r²SCAN+rVV10", "program": "our DFT code", "energy_above_hull_meV_per_atom": 0, "magnetic_order": "none"}, "notes_on_the_results": {"notes": ["What a shell has below the lowest energy that is counted, as in the 2s bands of N, O and F, is left out, so its count can be short. That limit may run through a band here, so the marks and centres of P 3p may depend on it.", "The rest of the states lies in shells that aren't named, such as most elements' outer s, or in no orbital, as between the atoms. At the conduction-band bottom it is so large that the named shells are a poor description."]}, "run_times": {"this_property": ["Our DFT code, r²SCAN+rVV10 single point with density of states (28 atoms, 60 k-points, 576-point k-mesh for the density of states): 22 s on 16 vCPUs (AMD EPYC)."]}}